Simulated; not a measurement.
{"material": "amorphous Sn₃₂Zn₂₉Ga₂₅In₁₄ oxide", "family": "amorphous oxide semiconductors", "design": {"base": "Sn", "second": "Zn", "second_percent": 29, "third": "Ga", "third_percent": 25, "fourth": "In", "fourth_percent": 14}, "nominal_atomic_percent": {"Ga": 9.94, "In": 5.57, "O": 60.24, "Sn": 12.72, "Zn": 11.53}, "method": "One cell of this glass, which learned potentials quenched from the melt and DFT then relaxed. One cell's values scatter about the glass's. Springs kept the hot anions from pairing. So fast a quench leaves more disorder than a real glass has, and the composition may really crystallise or unmix. VASP then calculated the cells in r²SCAN+rVV10 at one k-point, without spin. A cell counts as relaxed if no force is over 0.15 eV/Å. A learned potential proposes how the ions follow a strain or a field, and directions in which it slides are pinned. That can leave one cell's modulus a fifth too high. The moduli are Voigt's averages, an upper bound. Neighbours are counted within 1.32 times the cation's usual distance to its three nearest anions, and their means are over the cations. The mean bond length averages each kind of bond's median. The formation energy is from the elements' crystals and molecules, whose runs had their own cutoff and k-meshes, with no correction. The electrons' responses are plain r²SCAN's. ε∞ is from our DFT code, by perturbation theory on a 3×3×3 mesh, with the cells as VASP had relaxed them. The ions' part of κ is VASP's, with Born charges from a finite field at one k-point. The spectrum is VASP's, of independent electrons on a 3×3×3 mesh, with the empty bands raised by HSE06's shift. Tauc's line is fitted where α is 30,000 to 200,000 per cm, and no gap is given where it ends well below the cells' lowest transitions. The index is at 633 nm, from our DFT code's ε∞, with that spectrum's dispersion.", "check_against_measurements": {"summary": "Against measurements on dense films and bulk glasses of oxides and oxynitrides, this method's mean error, and its root-mean-square error in a change, were: density 1% low and 5% (45 cases); Young's modulus 18% low and 21% (29 cases); index 1% high and 3% (34 cases); dielectric constant κ 3% low and 37% (76 cases); Tauc gap 13% low and 23% (31 cases, and 1 with no value). Over amorphous materials of all sorts, they were 1% high and 2% for 50 bond lengths, and 1% high and 13% for 53 coordination numbers. No formation energy or thermal conductivity was compared. Those cases had ε∞ from VASP's finite field at one k-point, so the index and κ with our DFT code's ε∞ haven't been compared with measurements.", "properties": {"density": {"bar": "met", "least_change_taken_as_resolved": "12%"}, "Young's modulus": {"bar": "missed, with an error in a change of 21% (23% among films), against a bar of 11% and 64% for predicting no change", "least_change_taken_as_resolved": "26%"}, "refractive index": {"bar": "missed, with an error in a change of 4.1% among films, against a bar of 3.5% and 19% for predicting no change", "least_change_taken_as_resolved": "7%"}, "dielectric constant κ": {"bar": "missed, with an error in a change of 37% (45% among films), against a bar of 15% and 90% for predicting no change", "least_change_taken_as_resolved": "57%"}, "mean bond length": {"bar": "missed, with an error in a change of 2.7% among films, against a bar of 2% and 22% for predicting no change", "least_change_taken_as_resolved": "4%"}, "mean coordination number": {"bar": "missed, with an error in a change of 13% (15% among films), against a bar of 10% and 69% for predicting no change", "least_change_taken_as_resolved": "17%"}}}, "atoms_in_the_cell": {"Ga": 10, "In": 6, "O": 62, "Sn": 13, "Zn": 12}, "density_g_per_cm3": 6.233, "youngs_modulus_gpa": 98.33, "mean_coordination": 5.195, "mean_bond_length_angstrom": 2.041, "formation_energy_ev_per_atom": -1.767, "static_dielectric_constant": 16.821, "refractive_index": 2.13, "bulk_modulus_gpa": 115.538, "shear_modulus_gpa": 36.2, "electronic_dielectric_constant": 4.29, "hse06_gap_between_levels_at_gamma_ev": 2.107, "failures": [], "structure_from_the_learned_potential": {"cubic_cell_side_angstrom": 10.802, "positions_angstrom": {"Ga": [[9.319, 0.2, 10.084], [5.085, 1.44, 6.673], [10.501, 2.819, 10.286], [9.754, 0.926, 7.319], [7.813, 1.562, 4.897], [5.172, 10.049, 3.232], [2.141, 1.381, 7.59], [8.422, 4.127, 8.318], [1.544, 9.958, 9.985], [6.235, 6.698, 3.355]], "In": [[2.991, 1.551, 0.255], [7.75, 4.072, 2.617], [6.385, 6.505, 9.148], [2.842, 5.787, 3.768], [0.667, 7.204, 5.613], [2.5, 6.935, 8.454]], "O": [[5.322, 6.728, 1.751], [3.447, 8.255, 6.883], [5.481, 10.748, 7.539], [6.558, 10.57, 1.978], [4.892, 9.462, 10.506], [9.198, 4.406, 6.613], [7.571, 10.691, 9.558], [4.346, 6.528, 10.165], [9.459, 1.84, 5.745], [8.836, 10.16, 7.158], [7.118, 2.868, 8.246], [1.369, 3.06, 7.191], [3.789, 3.79, 4.713], [3.833, 9.179, 2.311], [2.006, 7.667, 1.302], [10.557, 9.171, 5.449], [8.71, 5.731, 1.95], [8.163, 10.592, 4.224], [0.465, 7.365, 7.719], [4.754, 1.054, 3.351], [1.338, 5.203, 5.487], [2.11, 10.575, 4.027], [0.19, 3.821, 1.079], [10.268, 8.614, 2.782], [2.394, 2.24, 2.233], [3.016, 5.202, 1.736], [9.84, 3.716, 3.788], [4.244, 2.568, 7.889], [5.063, 9.364, 4.915], [10.371, 6.998, 0.199], [6.28, 2.301, 5.547], [1.415, 5.611, 9.829], [0.708, 0.337, 6.935], [5.19, 1.426, 0.019], [6.012, 5.768, 6.812], [9.735, 4.282, 9.548], [7.722, 2.031, 3.029], [3.819, 3.56, 10.438], [10.521, 0.813, 3.099], [8.293, 6.077, 8.363], [1.204, 2.448, 4.552], [7.019, 5.218, 4.205], [3.332, 1.063, 6.003], [5.793, 3.741, 1.975], [6.274, 4.647, 10.182], [9.481, 1.504, 0.677], [1.769, 10.528, 0.923], [9.504, 6.746, 5.012], [7.369, 7.754, 10.796], [4.723, 6.606, 4.504], [2.689, 8.56, 9.683], [9.693, 1.659, 8.941], [2.11, 7.872, 4.231], [7.342, 7.994, 5.823], [3.321, 5.191, 7.892], [7.576, 8.013, 3.01], [5.884, 8.248, 8.125], [2.747, 0.287, 8.998], [0.856, 5.742, 2.933], [1.449, 2.369, 9.864], [10.623, 9.823, 9.466], [8.799, 9.765, 0.896]], "Sn": [[4.757, 4.989, 0.763], [8.787, 8.66, 4.589], [0.426, 2.65, 2.648], [5.525, 2.884, 9.41], [8.738, 0.392, 2.31], [8.922, 7.667, 1.363], [3.118, 1.846, 4.119], [1.099, 5.793, 0.975], [5.341, 7.66, 6.207], [10.765, 3.605, 5.735], [3.891, 8.016, 0.645], [1.598, 9.177, 2.588], [6.755, 9.661, 0.178]], "Zn": [[2.335, 4.009, 9.149], [5.662, 4.376, 5.404], [9.878, 5.678, 3.494], [10.183, 6.211, 9.192], [3.114, 9.386, 5.283], [10.488, 9.169, 7.58], [8.032, 6.101, 6.309], [0.38, 0.225, 4.937], [5.756, 1.81, 1.866], [2.902, 4.174, 6.412], [7.109, 9.805, 7.772], [4.225, 9.654, 8.561]]}}, "structure_relaxed_by_dft": {"cubic_cell_side_angstrom": 10.783, "positions_angstrom": {"Ga": [[9.291, 0.206, 10.066], [5.068, 1.437, 6.649], [10.482, 2.817, 10.249], [9.745, 0.917, 7.302], [7.8, 1.562, 4.893], [5.173, 10.025, 3.235], [2.155, 1.388, 7.61], [8.385, 4.119, 8.296], [1.539, 9.925, 9.976], [6.233, 6.696, 3.357]], "In": [[2.988, 1.535, 0.265], [7.75, 4.072, 2.634], [6.37, 6.492, 9.122], [2.854, 5.78, 3.746], [0.688, 7.207, 5.618], [2.501, 6.912, 8.442]], "O": [[5.322, 6.715, 1.746], [3.41, 8.241, 6.872], [5.477, 10.754, 7.559], [6.555, 10.553, 1.98], [4.866, 9.439, 10.506], [9.136, 4.375, 6.574], [7.544, 10.674, 9.528], [4.355, 6.508, 10.139], [9.468, 1.824, 5.715], [8.817, 10.13, 7.114], [7.088, 2.84, 8.212], [1.363, 3.063, 7.18], [3.779, 3.783, 4.696], [3.828, 9.163, 2.309], [2.0, 7.632, 1.333], [10.556, 9.165, 5.431], [8.705, 5.731, 1.946], [8.16, 10.574, 4.213], [0.466, 7.349, 7.719], [4.748, 1.053, 3.356], [1.32, 5.199, 5.498], [2.093, 10.575, 4.019], [0.203, 3.812, 1.045], [10.254, 8.587, 2.78], [2.389, 2.242, 2.222], [3.033, 5.197, 1.716], [9.796, 3.716, 3.779], [4.19, 2.546, 7.878], [5.048, 9.36, 4.935], [10.362, 6.989, 0.193], [6.263, 2.318, 5.534], [1.435, 5.591, 9.806], [0.723, 0.328, 6.94], [5.207, 1.397, 0.025], [5.981, 5.76, 6.815], [9.745, 4.287, 9.481], [7.697, 2.031, 3.028], [3.814, 3.532, 10.423], [10.509, 0.832, 3.072], [8.269, 6.078, 8.335], [1.2, 2.465, 4.543], [7.02, 5.216, 4.218], [3.32, 1.036, 5.984], [5.8, 3.749, 1.979], [6.277, 4.614, 10.149], [9.423, 1.531, 0.672], [1.748, 10.502, 0.941], [9.501, 6.745, 5.019], [7.355, 7.746, 10.762], [4.71, 6.598, 4.496], [2.674, 8.516, 9.693], [9.649, 1.674, 8.915], [2.112, 7.853, 4.218], [7.313, 7.971, 5.798], [3.336, 5.178, 7.874], [7.568, 8.016, 3.002], [5.847, 8.247, 8.113], [2.764, 0.268, 9.009], [0.882, 5.612, 2.931], [1.449, 2.328, 9.824], [10.595, 9.808, 9.443], [8.795, 9.752, 0.893]], "Sn": [[4.767, 4.971, 0.749], [8.776, 8.65, 4.593], [0.426, 2.685, 2.646], [5.506, 2.847, 9.389], [8.724, 0.406, 2.303], [8.906, 7.662, 1.349], [3.103, 1.841, 4.105], [1.1, 5.772, 0.966], [5.312, 7.652, 6.197], [10.741, 3.612, 5.732], [3.88, 7.98, 0.659], [1.587, 9.163, 2.599], [6.728, 9.652, 0.174]], "Zn": [[2.331, 3.985, 9.121], [5.648, 4.372, 5.404], [9.881, 5.696, 3.495], [10.165, 6.218, 9.155], [3.094, 9.426, 5.303], [10.484, 9.154, 7.563], [8.011, 6.079, 6.273], [0.357, 0.25, 4.931], [5.758, 1.814, 1.877], [2.894, 4.17, 6.396], [7.095, 9.78, 7.744], [4.222, 9.63, 8.56]]}}, "run_times": ["r²SCAN response to a field in our DFT code, 4 runs (101 to 103 atoms): 29 to 36 s each on one H100."]}